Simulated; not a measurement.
{"formula": "C14H28Co3N6O20P4", "space_group": "P-1", "property": "pair of antisites", "of": {"defect": "N and O on each other's sites", "charge": 0}, "method": {"name": "r²SCAN+rVV10 supercell, relaxed in a fixed cell", "program": "dft", "known_error": "It wasn't checked against measurement; in our tests larger cells changed it by up to 0.52 eV, and may change it by more where the two atoms aren't neighbours or leave their sites."}, "notes": ["Two nearby atoms of unlike elements, from among N and O, were exchanged in an antiferromagnetic supercell of 150 atoms that repeats every 10.0 Å, and all atoms were relaxed in the fixed cell.", "Only the neutral defect was calculated, though in a crystal with a gap a charged one may cost less.", "An element's sites are numbered in the order in which the structure lists them.", "The remaining notes are on the crystal's structure and ground state.", "Without a U, the gap in r²SCAN+rVV10 of a compound with moments on an open d shell can be several times too narrow.", "r²SCAN+rVV10 can choose the wrong magnetic order, or give one to a crystal that really has none."], "values": {"energy_to_exchange_two_nearby_atoms_eV": 0.8}, "structure": {"cell": {"a": 6.417, "b": 8.969, "c": 12.426, "alpha": 75.86, "beta": 80.57, "gamma": 79.67}, "sites": [["N", "2i", -0.0218, 0.33, 0.3566], ["N", "2i", 0.0443, 0.4249, 0.6531], ["N", "2i", 0.2549, 0.5853, 0.9447], ["H", "2i", 0.0303, 0.5075, 0.8738], ["H", "2i", 0.1218, 0.214, 0.6109], ["H", "2i", 0.0425, 0.2147, 0.354], ["H", "2i", 0.1659, 0.3638, 0.9727], ["H", "2i", 0.1543, 0.7144, 0.3804], ["H", "2i", 0.1946, 0.6994, 0.9114], ["H", "2i", 0.2478, 0.1745, 0.8246], ["H", "2i", 0.2614, 0.4292, 0.3478], ["H", "2i", 0.2984, 0.5851, 0.023], ["H", "2i", 0.3539, 0.6819, 0.6404], ["H", "2i", 0.274, 0.1797, 0.1153], ["H", "2i", 0.383, 0.3624, 0.6518], ["H", "2i", 0.3896, 0.5473, 0.8951], ["H", "2i", 0.4808, 0.8441, 0.9233], ["Co", "1a", 0, 0, 0], ["Co", "2i", 0.4368, 0.0233, 0.2883], ["C", "2i", 0.0107, 0.7276, 0.3403], ["C", "2i", 0.0462, 0.8259, 0.2202], ["C", "2i", 0.0899, 0.4842, 0.9546], ["C", "2i", 0.091, 0.4428, 0.3503], ["C", "2i", 0.2341, 0.6095, 0.6447], ["C", "2i", 0.2493, 0.4545, 0.6501], ["C", "2i", 0.476, 0.0893, 0.4923], ["P", "2i", 0.0244, 0.9708, 0.767], ["P", "2i", 0.3198, 0.7848, 0.145], ["O", "2i", 0.0226, 0.1294, 0.114], ["O", "2i", 0.0941, 0.193, 0.854], ["O", "2i", 0.1132, 0.0513, 0.3151], ["O", "2i", 0.258, 0.9482, 0.7243], ["O", "2i", 0.2924, 0.8849, 0.0265], ["O", "2i", 0.3719, 0.6129, 0.1442], ["O", "2i", 0.4108, 0.1935, 0.1344], ["O", "2i", 0.3981, 0.1654, 0.4053], ["O", "2i", 0.4717, 0.8409, 0.2041], ["O", "2i", 0.5175, 0.1461, 0.5678]], "relaxed_in": "r²SCAN+rVV10", "starting_structure": "a measured one from the Crystallography Open Database"}, "ground_state": {"method": "r²SCAN+rVV10", "program": "dft", "energy_above_hull_meV_per_atom": 176, "magnetic_order": "antiferromagnetic"}, "notes_on_the_results": {"notes": ["The cheapest pair is N3–O7 (3.06 Å), whose exchange takes 0.80 eV.", "The mean distance to the atoms that were nearest to each site goes from 1.04 to 1.71 Å with O on N3's site (3 H, which end at 0.99 to 2.58 Å) and from 0.99 to 1.02 Å with N on O7's site (2 H). Those atoms are each site's nearest before the swap, and needn't be so afterwards. The distances that shorten by 0.4 Å or more, to under 3.6 Å, are 1 H–N from 2.77 to 1.02 Å, 1 H–O from 1.74 to 1.02 Å, 1 H–P from 2.65 to 2.15 Å, 1 Co–H from 4.21 to 2.71 Å, 1 H–H from 2.94 to 1.65 Å, 1 H–H from 3.51 to 1.67 Å and 15 more, which may include new bonds. In all, 2 H move by 0.7 to 1.7 Å.", "The crystal's gap in r²SCAN+rVV10 is 1.45 eV, and the swap leaves no level deep in it, and no free electrons or holes. Its filled levels lie up to about 0.1 eV above the valence band.", "A learned potential (PET-OMat) gave DFT its first guesses, and found no other low minimum by pushing the atoms around this pair, leaving aside any in which it goes back. Also relaxed: N3–O6 (2.95 Å), 0.88 eV higher. Further pairs were relaxed only with that potential, which puts N3–O1 (2.85 Å), N3–O2 (3.77 Å), N3–O6 (2.78 Å) and 42 more higher, though it can misrank them. The relaxation kept any symmetry that the pair has, which may be all that stops its atoms from going back."]}, "run_times": {"this_property": ["Choice of a supercell: 3 s on 16 vCPUs (Intel Xeon).", "The learned potential PET-OMat, relaxations of a supercell with an antisite pair (150 atoms, 47 defect positions): 40 min on 16 vCPUs (AMD EPYC).", "r²SCAN+rVV10 relaxation in a fixed cell, 3 runs (150 atoms, 6 k-points, spin-polarised, 10 steps): 1.9 to 3.1 min each on 16 vCPUs (AMD EPYC), summing to 7.1 min.", "r²SCAN+rVV10 single point, 3 runs (150 atoms, spin-polarised): from 37 s (6 k-points) to 1.7 min (12 k-points) on 16 vCPUs (AMD EPYC), summing to 3.2 min.", "Together these used 13 vCPU-hours.", "Its runs, timed or not, include those on the perfect crystal."]}}